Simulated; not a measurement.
{"formula": "MgRu2Si", "space_group": "Cmcm", "property": "orbital make-up of the electronic states", "method": {"name": "r²SCAN, with Löwdin's projections of the states", "program": "our DFT code", "known_error": "In our tests on 61 crystals, our DFT code and VASP agreed within 0.05 eV on a centre and 1 point on a share nine times in ten, but another choice of orbitals often changes a share by 10 to 60% of itself, and typically moves a centre by 0.1 eV, or by 0.3 for an early metal's d and 0.7 for a metal's p."}, "notes": ["Our DFT code projects the states on free atoms' orbitals, made orthogonal by Löwdin's method, and our own script averages over energy, so counts and shares are approximate.", "A shell's centre is the mean energy of the middle 80% of its filled states, over all its element's atoms, and its marks are the means around their 10% and 90% points. Its count includes its share of the bonds, so a formally empty shell has one too.", "Energies are from the Fermi level, and states are counted down to −12 eV, or −17 for Si 3p. A shell may have gaps between its marks, so its centre is a mean and needn't be a level. Weight in a distant band can pull a mark far out, and the centre too.", "Densities of states are of both spins, and are converged to about 5%, except beside narrow peaks and in dips. Those at the Fermi level are averaged over about 0.1 eV, so beside a steep edge they take in its tail.", "The rest of the states lies in shells that aren't named, such as most elements' outer s, or in no orbital, as between the atoms. Most metals' empty p shells aren't projected on, so their neighbours' counts and shares take in part of that weight."], "caution": "The crystal's structure or ground state is in some doubt; see the notes after the results.", "values": {"filled_shells": {"Ru 4d": {"electrons_per_atom": 7.7, "centre_eV": -2.5, "lower_mark_eV": -5.0, "upper_mark_eV": -0.8}, "Si 3p": {"electrons_per_atom": 2.7, "centre_eV": -4.3, "lower_mark_eV": -6.4, "upper_mark_eV": -1.7}}, "states_at_the_fermi_level_per_eV_per_atom": 0.38, "mean_states_per_eV_per_atom_in_ranges_from_the_fermi_level": {"−1.5 to 0 eV": 0.83, "−0.3 to 0 eV": 0.34, "0 to 0.3 eV": 0.41, "0 to 1.5 eV": 0.5}, "shares_at_the_fermi_level_percent": {"Ru 4d": 76, "Si 3p": 8, "the rest": 16}, "states_at_the_fermi_level_per_eV_per_atom_of_its_element": {"Ru 4d": 0.59, "Si 3p": 0.13}}, "structure": {"cell": {"a": 2.997, "b": 10.78, "c": 7.018}, "sites": [["Mg", "4c", 0, 0.025, 0.25], ["Ru", "8f", 0, 0.3602, 0.0223], ["Si", "4c", 0, 0.7689, 0.25]], "relaxed_in": "r²SCAN", "starting_structure": "a calculated one from the Open Quantum Materials Database"}, "ground_state": {"method": "r²SCAN", "program": "our DFT code", "energy_above_hull_meV_per_atom": 21, "magnetic_order": "none"}, "notes_on_the_results": {"notes": ["Within 1.5 eV of the Fermi level the density of states, per eV and atom and averaged over about 0.1 eV, is highest (1.25) at −1.30 eV. Within 1.5 eV of the Fermi level it is lowest (0.31) at the upper end of that range.", "The remaining notes are on the crystal's structure and ground state.", "Learned potentials relaxed some other structures of this formula and put them higher, and DFT didn't calculate them, so one may still be lower."]}, "run_times": {"this_property": ["Our DFT code, r²SCAN single point with density of states (8 atoms, 720 k-points, 5,290-point k-mesh for the density of states): 30 s on 16 vCPUs (AMD EPYC)."]}}